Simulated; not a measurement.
{"material": "amorphous SiO₂/largely crystalline HfO₂ with an oxide layer of 75% Ca and 25% In", "family": "dipole layers between amorphous silica and largely crystalline hafnia", "design": {"dopant": "In", "codopant": "Ca", "share": 75}, "added_cations_1e14_per_cm2": {"Ca": 5.44, "In": 1.81}, "method": "Learned potentials made this structure. NEP89 quenched the two films, and PET-MAD relaxed them, and then, with every mass set to 25 u, melted the middle of the stack at 5000 K, held it at 3200 K for 4.5 ps, cooled it to 1400 K in 9 ps and then to 100 K, and relaxed it. r²SCAN at 500 eV (PAW, Γ point, dipole correction) then relaxed it for up to 12 steps, towards 0.12 eV/Å. Atoms tagged 0 stayed where the potentials put them, and those tagged 2 moved as one body. The undoped stacks' and crystalline oxides' values were calculated beforehand in the DFT code, with the same PAW files. A threshold shift is the vacuum step of a blank, which is the same stack with a layer of HfO₂, less this stack's.", "check_against_measurements": "This method missed its check: for six elements, differences between mean shifts were 0.32 V off, where 0.25 was allowed and predicting no change gives 0.44. That supports a large change's direction, and not its size. The other quantities are unchecked. No measured shift was compared for Ca. No measured shift was compared for In.", "limits": "There is no silicon channel, gate metal or fixed charge, and the layer was put at the interface by hand. The potentials have no explicit long-range electrostatics. PET-MAD's energies favour large dipoles more than r²SCAN's do, so it probably exaggerates differences between layers. The slab's free faces can set its gap. The melt's height is fixed by an assumed volume for each oxide, which the added thickness mostly repeats.", "note": "This is one small glass. Its step scatters from glass to glass by 0.6 to 1.2 V, depending on the layer, so only the mean of many is a prediction. A state's shares are as the DFT code divides it among the atoms, and another division would give other shares.", "zero_of_the_shifts": "The blank only adds HfO₂ to HfO₂, which should shift nothing, yet its vacuum step lies 0.26 ± 0.05 V from that of the stack with no layer, for an unknown cause. So the zero of these shifts is unsure by about that much, and those from the blank were mostly more negative than the measured ones.", "threshold_shift_of_all_cells_V": {"mean": -0.703, "standard_error": 0.071, "cells": 127, "mean_from_the_stack_with_no_layer": -0.442}, "r2SCAN": {"vacuum_step_hafnia_less_silica_eV": -0.046, "slab_gap_eV": 3.565, "highest_filled_state_shares": {"O": 0.94, "Si": 0.0, "Hf": 0.06, "Ca": 0.0, "In": 0.0}, "lowest_empty_state_shares": {"O": 0.56, "Si": 0.05, "Hf": 0.05, "Ca": 0.05, "In": 0.29}, "threshold_shift_V": -0.408, "largest_force_left_eV_per_angstrom": 0.093, "dopants": {"Ca": {"effective_coordination_number": 5.04, "oxygen_bond_angstrom": 2.358, "share_of_its_oxygens_on_Si": 0.5, "share_of_its_oxygens_on_Hf": 0.64}, "In": {"effective_coordination_number": 4.13, "oxygen_bond_angstrom": 2.081, "share_of_its_oxygens_on_Si": 0.5, "share_of_its_oxygens_on_Hf": 0.38}}, "Si_O_Si_bridges": 42, "oxygens_on_one_Si": 12, "O_O_bonds": 0}, "structure_from_the_learned_potentials": {"cell_angstrom": [10.5, 10.5, 29.0], "elements": "O O Si Si Si O O O Si O O Si O O Si O Si O Si Si O O O O O Si O Si O O O O Si O Si Si O O Si O O O O Si O O O O O O Si O O Si O O O O O O Si O Si O Si Si O O O Si Si O O O O O O O Hf O O Hf O Hf O Hf Hf O Hf O Hf Hf O O Hf O O O Hf O O O O O O Hf O O Hf O O Hf O O Hf O Hf O Hf O Hf Hf Hf O Hf O Hf O O O Hf O O O O O O O O O Hf O O Hf O Ca O O O Ca Ca O Ca Ca O O O In O In Ca", "tags": "11100011100110011011101000011110000000100010011110101111001111101011100022111121112122111221121122212221122111211111211112212211121212112211111211111111111111111", "positions_angstrom": [[4.189, 10.344, 10.846], [10.472, 0.799, 10.102], [2.687, 6.544, 11.265], [5.177, 0.056, 6.973], [10.236, 8.836, 7.359], [8.065, 0.122, 8.672], [1.957, 3.124, 13.875], [2.237, 1.762, 10.932], [6.9, 2.741, 11.111], [1.141, 4.42, 7.752], [4.697, 5.555, 5.792], [9.792, 3.575, 10.754], [4.782, 2.331, 13.593], [2.021, 5.082, 5.388], [1.091, 3.98, 6.186], [2.095, 5.598, 12.429], [2.88, 9.516, 14.86], [6.965, 6.523, 6.936], [9.273, 10.267, 9.714], [4.749, 3.799, 9.25], [1.769, 6.34, 9.891], [5.476, 10.496, 8.536], [8.088, 6.879, 9.322], [4.266, 1.364, 6.574], [8.49, 2.088, 6.943], [3.159, 6.142, 5.918], [2.283, 10.496, 5.602], [5.073, 0.791, 9.863], [8.334, 2.902, 10.39], [0.438, 3.118, 9.675], [7.083, 6.147, 11.633], [9.384, 10.019, 6.563], [2.674, 8.983, 6.116], [4.204, 9.258, 6.693], [2.622, 1.268, 6.586], [8.585, 3.684, 6.599], [8.774, 4.814, 7.78], [2.877, 6.382, 7.505], [1.31, 1.664, 9.638], [6.706, 0.15, 6.366], [2.934, 7.616, 5.234], [1.292, 8.655, 6.947], [5.404, 8.254, 11.863], [8.154, 0.487, 7.094], [1.854, 2.555, 6.008], [8.526, 9.792, 11.046], [3.238, 4.41, 9.3], [4.268, 1.67, 16.758], [5.709, 3.814, 10.619], [9.471, 7.399, 7.166], [6.379, 2.288, 14.02], [7.084, 4.106, 6.008], [4.287, 6.026, 11.26], [8.968, 8.9, 12.351], [6.317, 1.274, 10.779], [3.933, 9.16, 16.092], [10.009, 3.853, 5.753], [5.543, 4.683, 8.156], [3.73, 9.577, 13.441], [9.364, 7.462, 11.685], [8.488, 6.42, 10.818], [5.488, 6.229, 13.666], [4.034, 9.129, 11.908], [2.164, 1.002, 8.146], [5.586, 6.655, 12.12], [2.068, 5.464, 8.568], [10.253, 3.313, 12.289], [4.475, 2.193, 9.227], [9.481, 5.164, 10.678], [8.352, 6.4, 7.798], [6.032, 5.204, 6.682], [10.206, 9.215, 8.939], [9.322, 3.337, 22.121], [1.816, 10.198, 21.503], [9.96, 1.738, 20.318], [2.076, 10.422, 18.254], [6.84, 1.976, 17.527], [4.082, 6.672, 17.608], [3.259, 8.598, 21.951], [1.62, 7.542, 17.821], [7.242, 5.348, 16.768], [8.771, 8.924, 17.981], [9.901, 8.682, 23.766], [5.539, 3.697, 20.521], [1.847, 1.603, 23.427], [3.028, 1.562, 21.765], [8.263, 1.754, 18.844], [4.758, 5.514, 20.93], [3.512, 1.467, 18.568], [4.076, 3.38, 21.917], [8.633, 1.419, 21.917], [0.581, 0.035, 19.8], [9.715, 0.368, 18.187], [6.757, 4.754, 22.662], [5.834, 10.251, 20.693], [9.767, 5.249, 20.005], [9.713, 7.032, 21.88], [7.159, 7.745, 23.692], [5.884, 6.618, 22.741], [2.197, 0.483, 15.004], [9.827, 10.173, 21.626], [1.452, 3.554, 21.628], [1.928, 8.65, 23.581], [7.204, 2.193, 20.688], [7.146, 2.91, 12.694], [0.573, 6.924, 23.341], [1.67, 6.813, 21.642], [1.993, 1.761, 20.002], [8.171, 5.802, 18.491], [1.901, 5.146, 19.437], [1.839, 5.029, 23.65], [8.674, 10.113, 14.851], [9.93, 5.956, 14.694], [6.883, 0.834, 14.518], [6.026, 3.758, 17.105], [4.693, 10.01, 18.814], [8.666, 5.241, 21.882], [9.821, 6.737, 17.741], [0.632, 3.438, 19.507], [1.877, 5.538, 16.038], [0.812, 6.965, 19.623], [2.97, 5.174, 21.942], [0.459, 3.386, 23.322], [1.968, 8.155, 14.9], [8.329, 8.541, 22.287], [9.843, 1.421, 23.609], [3.405, 8.522, 18.116], [6.97, 4.281, 19.134], [1.928, 2.99, 17.815], [7.326, 10.335, 22.285], [2.978, 4.943, 17.637], [9.863, 5.212, 23.662], [9.769, 1.227, 14.942], [5.343, 8.389, 21.504], [7.44, 6.855, 21.308], [2.731, 8.186, 20.005], [3.889, 6.765, 23.003], [4.254, 0.022, 22.189], [7.62, 9.546, 16.508], [7.534, 10.293, 19.458], [0.508, 7.158, 16.032], [4.71, 1.584, 20.246], [4.457, 3.641, 18.696], [0.635, 10.271, 23.215], [9.621, 3.17, 18.228], [7.567, 5.538, 14.526], [7.486, 7.574, 18.663], [9.979, 8.916, 16.14], [10.092, 9.735, 13.153], [3.878, 6.59, 15.203], [3.341, 3.417, 11.989], [2.782, 8.147, 11.498], [0.624, 1.233, 16.615], [5.774, 0.069, 16.516], [6.656, 3.429, 15.143], [7.872, 8.709, 13.517], [10.284, 8.688, 19.553], [3.395, 2.499, 15.141], [4.255, 4.311, 16.124], [0.649, 4.703, 13.668], [0.646, 1.24, 13.075]]}, "structure_after_r2SCAN": {"cell_angstrom": [10.5, 10.5, 29.0], "elements": "O O Si Si Si O O O Si O O Si O O Si O Si O Si Si O O O O O Si O Si O O O O Si O Si Si O O Si O O O O Si O O O O O O Si O O Si O O O O O O Si O Si O Si Si O O O Si Si O O O O O O O Hf O O Hf O Hf O Hf Hf O Hf O Hf Hf O O Hf O O O Hf O O O O O O Hf O O Hf O O Hf O O Hf O Hf O Hf O Hf Hf Hf O Hf O Hf O O O Hf O O O O O O O O O Hf O O Hf O Ca O O O Ca Ca O Ca Ca O O O In O In Ca", "tags": "11100011100110011011101000011110000000100010011110101111001111101011100022111121112122111221121122212221122111211111211112212211121212112211111211111111111111111", "positions_angstrom": [[4.085, 10.425, 10.751], [10.454, 0.768, 10.141], [2.627, 6.628, 11.192], [5.177, 0.056, 6.973], [10.236, 8.836, 7.359], [8.065, 0.122, 8.672], [1.816, 3.21, 13.708], [2.181, 1.834, 10.872], [6.851, 2.78, 11.042], [1.141, 4.42, 7.752], [4.697, 5.555, 5.792], [9.714, 3.599, 10.627], [4.68, 2.458, 13.374], [2.021, 5.082, 5.388], [1.091, 3.98, 6.186], [2.079, 5.723, 12.404], [2.717, 9.621, 14.666], [6.965, 6.523, 6.936], [9.256, 10.248, 9.714], [4.722, 3.821, 9.231], [1.687, 6.346, 9.854], [5.476, 10.496, 8.536], [8.041, 6.958, 9.277], [4.266, 1.364, 6.574], [8.49, 2.088, 6.943], [3.159, 6.142, 5.918], [2.283, 10.496, 5.602], [5.038, 0.835, 9.823], [8.26, 2.91, 10.272], [0.323, 3.065, 9.542], [7.007, 6.198, 11.537], [9.384, 10.019, 6.563], [2.674, 8.983, 6.116], [4.204, 9.258, 6.693], [2.622, 1.268, 6.586], [8.585, 3.684, 6.599], [8.774, 4.814, 7.78], [2.877, 6.382, 7.505], [1.255, 1.662, 9.596], [6.706, 0.15, 6.366], [2.934, 7.616, 5.234], [1.292, 8.655, 6.947], [5.336, 8.334, 11.72], [8.154, 0.487, 7.094], [1.854, 2.555, 6.008], [8.455, 9.734, 10.989], [3.21, 4.419, 9.297], [4.091, 1.806, 16.545], [5.653, 3.848, 10.598], [9.471, 7.399, 7.166], [6.254, 2.385, 13.86], [7.084, 4.106, 6.008], [4.22, 6.118, 11.103], [8.926, 8.874, 12.3], [6.267, 1.304, 10.761], [3.744, 9.285, 15.911], [10.009, 3.853, 5.753], [5.543, 4.683, 8.156], [3.651, 9.645, 13.307], [9.334, 7.429, 11.654], [8.432, 6.446, 10.754], [5.369, 6.304, 13.514], [3.962, 9.198, 11.787], [2.164, 1.002, 8.146], [5.505, 6.734, 11.981], [2.068, 5.464, 8.568], [10.2, 3.403, 12.15], [4.466, 2.224, 9.152], [9.388, 5.183, 10.514], [8.352, 6.4, 7.798], [6.032, 5.204, 6.682], [10.206, 9.215, 8.939], [9.101, 3.516, 21.871], [1.595, 10.377, 21.252], [9.761, 1.92, 20.078], [1.896, 10.569, 18.03], [6.616, 2.131, 17.341], [3.9, 6.802, 17.369], [3.038, 8.777, 21.7], [1.462, 7.687, 17.555], [7.104, 5.478, 16.513], [8.606, 9.081, 17.78], [9.679, 8.86, 23.515], [5.328, 3.881, 20.296], [1.626, 1.782, 23.177], [2.806, 1.74, 21.514], [8.075, 1.902, 18.603], [4.536, 5.696, 20.677], [3.318, 1.619, 18.342], [3.855, 3.559, 21.666], [8.412, 1.598, 21.666], [0.377, 0.213, 19.559], [9.547, 0.551, 17.945], [6.536, 4.933, 22.411], [5.618, 10.425, 20.463], [9.578, 5.408, 19.77], [9.492, 7.21, 21.63], [6.938, 7.924, 23.442], [5.663, 6.797, 22.49], [2.037, 0.586, 14.768], [9.606, 10.352, 21.375], [1.23, 3.732, 21.377], [1.706, 8.828, 23.33], [7.006, 2.391, 20.419], [7.133, 3.005, 12.606], [0.352, 7.103, 23.09], [1.449, 6.992, 21.392], [1.785, 1.946, 19.743], [7.993, 5.953, 18.234], [1.706, 5.311, 19.183], [1.618, 5.208, 23.4], [8.52, 10.236, 14.676], [9.761, 6.077, 14.497], [6.715, 0.912, 14.316], [5.844, 3.924, 16.909], [4.519, 10.175, 18.571], [8.445, 5.42, 21.632], [9.677, 6.868, 17.528], [0.414, 3.614, 19.263], [1.69, 5.648, 15.764], [0.623, 7.119, 19.368], [2.749, 5.353, 21.691], [0.238, 3.565, 23.071], [1.798, 8.271, 14.671], [8.108, 8.72, 22.037], [9.621, 1.6, 23.359], [3.236, 8.655, 17.902], [6.727, 4.505, 18.892], [1.719, 3.148, 17.558], [7.105, 10.514, 22.035], [2.786, 5.078, 17.4], [9.642, 5.391, 23.412], [9.604, 1.357, 14.705], [5.122, 8.568, 21.253], [7.215, 7.045, 21.046], [2.528, 8.343, 19.761], [3.667, 6.944, 22.752], [4.033, 0.201, 21.938], [7.471, 9.784, 16.345], [7.387, 10.443, 19.266], [0.329, 7.302, 15.809], [4.504, 1.754, 20.016], [4.24, 3.8, 18.457], [0.413, 10.45, 22.965], [9.389, 3.364, 17.994], [7.452, 5.572, 14.296], [7.297, 7.723, 18.367], [9.809, 9.06, 15.961], [10.03, 9.758, 13.056], [3.714, 6.712, 14.981], [3.224, 3.527, 11.864], [2.707, 8.233, 11.36], [0.474, 1.366, 16.371], [5.582, 0.195, 16.321], [6.49, 3.512, 14.991], [7.789, 8.716, 13.426], [10.123, 8.855, 19.312], [3.282, 2.633, 14.928], [4.086, 4.466, 15.887], [0.565, 4.824, 13.578], [0.551, 1.304, 12.895]]}, "run_times": ["melt and quench of 2 cells with the learned potential PET-MAD, 64 runs (161 atoms): 2,178 to 7,550 s each on 4 vCPUs (AMD EPYC, Intel Xeon).", "r²SCAN relaxation, 127 runs (161 atoms): 115 to 838 s each on 16 vCPUs (AMD EPYC, Intel Xeon).", "HSE06 single point, 4 runs (161 atoms): 594 to 730 s each on 16 vCPUs (AMD EPYC)."]}